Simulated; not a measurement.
{"formula": "InVO4", "space_group": "Cmcm", "property": "the elastic constants, and the bulk, shear and Young's moduli", "method": {"name": "small strains, starting from the crystal as relaxed in PBE", "program": "our DFT code", "run_in": "PBE", "as_run": ["Our DFT code strained the relaxed crystal, in PBE."], "by_quantity": ["bulk modulus: PBE, Hill's mean"], "in_general": "The cell is strained slightly along each independent direction, its atoms are relaxed, and the elastic constants are read from the stresses, in the ground state's own method and magnetic order. The moduli are Hill's means for a dense polycrystal at 0 K. They say how a perfect crystal gives at first, and nothing of when it yields or breaks. Our DFT code, VASP or ABINIT gives the forces and stresses, and our own scripts fit the constants to them. Outside our DFT code they also relax the atoms, and they correct VASP's stress for its cutoff."}, "notes": ["Our DFT code strained the relaxed crystal, in PBE."], "values": {"bulk_modulus_in_GPa": 78, "shear_modulus_in_GPa": 40, "Young's_modulus_in_GPa": 104}, "structure": {"cell": {"a": 5.79, "b": 8.702, "c": 6.741}, "sites": [["In", "4a", 0, 0, 0], ["V", "4c", 0, 0.3568, 0.25], ["O", "8f", 0, 0.2455, 0.0484], ["O", "8g", 0.2435, 0.9716, 0.25]], "relaxed_in": "PBE", "starting_structure": "a measured one from the Crystallography Open Database"}, "notes_on_the_results": {"notes": ["Elastic constants in GPa (atoms relaxed under strains of about 1%, x along a and y in the plane of a and b): C₁₁ = 190, C₁₂ = 61.3, C₁₃ = 65.7, C₂₂ = 99.6, C₂₃ = 36.1, C₃₃ = 132, C₄₄ = 42.8, C₅₅ = 43.6, C₆₆ = 34.0.", "A polycrystal, by Hill's mean: bulk modulus 78.2 GPa, shear modulus 40.5 GPa, Young's modulus 104 GPa, Poisson's ratio 0.28."]}, "run_times": {"this_calculation": ["Our DFT code, PBE relaxation in a fixed cell for the elastic constants, 6 runs (12 atoms, 128 k-points): from 6 s to 24 s (both of those: 6 steps) on 16 vCPUs, summing to 84 s.", "Our DFT code, PBE relaxation in a fixed cell for the elastic constants (12 atoms, 128 k-points, 3 steps): 15 s on 4 vCPUs (Intel Xeon).", "Together these used 23 vCPU-minutes."]}}